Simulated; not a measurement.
{"formula": "Ca2Ru3O8", "space_group": "C2/m", "property": "Bader charges", "method": {"name": "r²SCAN, with Bader's analysis of the density", "program": "our DFT code", "known_error": "In our tests on over 100 crystals, our DFT code's and VASP's mean charges of an element differed by 0.01 e in the median, and by about 0.3 e at most, in perchlorates, where our DFT code's match a calculation with all the electrons."}, "notes": ["Sites are numbered by element in the order of the structure's list, and are given only where an element's atoms differ by 0.05 e or more.", "A Bader charge is not an oxidation state: in a salt it's usually smaller, and in an alloy it also counts how the atoms share the space.", "Our own script averages the atoms' charges, and gives any maximum of the density on a bond between two like atoms of a non-metal or metalloid to those atoms.", "The remaining notes are on the crystal's structure and ground state.", "r²SCAN can choose the wrong magnetic order, or give one to a crystal that really has none."], "caution": "The crystal's structure or ground state is in some doubt; see the notes after the results.", "values": {"mean_charges_e": {"Ca": 1.63, "Ru": 1.83, "O": -1.09}, "charges_of_unlike_sites_e": {"O1": -1.08, "O2": -1.03, "O3": -1.13}, "mean_basin_volumes_Å3": {"Ca": 12.5, "Ru": 11.2, "O": 13.5}}, "structure": {"cell": {"a": 11.111, "b": 6.291, "c": 5.068, "beta": 110.21}, "sites": [["Ca", "4i", 0.2776, 0, 0.8402], ["Ru", "2a", 0, 0, 0], ["Ru", "4h", 0, 0.258, 0.5], ["O", "4i", 0.0982, 0, 0.4168], ["O", "4i", 0.4014, 0, 0.5588], ["O", "8j", 0.1086, 0.2183, 0.9]], "relaxed_in": "r²SCAN", "starting_structure": "a calculated one from the Open Quantum Materials Database"}, "ground_state": {"method": "r²SCAN", "program": "our DFT code", "energy_above_hull_meV_per_atom": 35, "magnetic_order": "antiferromagnetic"}, "notes_on_the_results": {"notes": ["The remaining notes are on the crystal's structure and ground state.", "The crystal's relaxation began in space group P1 with 13 atoms in the primitive cell, and ended within 0.03 Å of the higher symmetry of space group C2/m.", "Without a U, the gap in r²SCAN of a compound with moments on an open d shell can be several times too narrow.", "The ground state leaves out spin–orbit coupling, which is strong on Ru, and can change or remove the moments, and with them the order and any gap."]}, "run_times": {"this_property": ["Our DFT code, r²SCAN single point with Bader charges (26 atoms, 140 k-points, spin-polarised): 44 s on 16 vCPUs (AMD EPYC)."]}}